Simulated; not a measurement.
{"formula": "CsEu(SeO4)2", "space_group": "R-3", "property": "relaxed structure and formation energy", "method": {"name": "r²SCAN", "program": "dft", "known_error": "On oxides and halides in our tests, it missed measured formation enthalpies by 0.07 eV per atom and volumes by 1% on average. Its competing phases and elements may have used any of our builds. Put on one zero, their energies agreed within 0.13 meV per atom in nine of ten, but about one magnetic run in fifty ended in another state."}, "notes": ["A learned potential took the relaxation's first steps, and DFT finished it. No distortion of lower symmetry was looked for, except any that an order of spins or orbitals brings, so the crystal may be unstable against one.", "The hull is built from a list of measured and predicted phases of these elements, in the same method. Most of those were relaxed by a learned potential and then loosely by DFT, which in a few left the potential's cell as it was.", "A label such as O1 counts that element's sites, in the structure's order.", "Our list of phases has no other structure of this formula, so none was compared.", "r²SCAN puts Eu's filled 4f levels too high, which narrows the gap of a compound of divalent Eu or closes it, and its volume can be 5% too small. It also binds trivalent Eu too weakly, by about 0.6 eV for each Eu atom beyond its usual error, in our test against measurement.", "Beside the open 4f shell of trivalent Ce, Eu or Yb, the gap in r²SCAN usually opens at the 4f levels, and was 4 to 8 times too narrow in our tests on five oxides.", "r²SCAN can choose the wrong magnetic order, or give one to a crystal that really has none."], "caution": "Some of these results are doubtful; see the notes after them.", "values": {"formation_energy_eV_per_atom": -1.545, "energy_above_hull_meV_per_atom": 0, "cohesive_energy_eV_per_atom": 4.1, "band_gap_eV": 0.75, "gap_is_direct": false, "least_direct_gap_eV": 0.77, "density_g_per_cm3": 4.24, "volume_Å3_per_atom": 18.63, "magnetic_order": "ferromagnetic", "kind_of_order_is_decided_in_this_method": false, "net_moment_μB_per_formula_unit": 6.0, "dimensions_of_bonding": 3, "is_polar": false, "nearest_neighbours_Å": {"Se–O": 1.62, "Eu–O": 2.32, "Cs–O": 3.25}, "neighbours": {"Cs": "12 O (6 at 3.25 and 6 at 3.63 Å)", "Eu": "6 O at 2.32 Å [EuO₆ octahedron]", "Se": "4 O (1 at 1.62 and 3 at 1.65 Å) [SeO₄ tetrahedron]", "O1": "1 Se at 1.62 Å and 3 Cs at 3.25 Å", "O2": "1 Se at 1.65 Å, 1 Eu at 2.32 Å and 1 Cs at 3.63 Å"}, "shortest_distances_of_other_pairs_Å": {"Cs–Se": 3.97}, "lowest_mixture_of_other_formulas": [{"formula": "Eu2(SeO4)3", "space_group": "R-3c", "share_of_atoms": 0.708, "formation_energy_eV_per_atom": -1.494, "structure_is_by_analogy": true}, {"formula": "Cs2SeO4", "space_group": "Pnma", "share_of_atoms": 0.292, "formation_energy_eV_per_atom": -1.561, "structure_is_from": "the Materials Project"}], "energy_above_that_mixture_meV_per_atom": -32}, "structure": {"cell": {"a": 5.451, "c": 26.057}, "sites": [["Cs", "3a", 0, 0, 0], ["Eu", "3b", 0, 0, 0.5], ["Se", "6c", 0, 0, 0.2406], ["O", "6c", 0, 0, 0.3026], ["O", "18f", 0.0226, 0.2952, 0.2186]], "relaxed_in": "r²SCAN", "before_relaxation": {"source": "a guess, made by putting other elements into another crystal's structure, and relaxing or resizing it with learned potentials", "space_group": "R-3", "cell": {"a": 5.329, "c": 27.281}, "sites": [["Cs", "3a", 0, 0, 0], ["Eu", "3b", 0, 0, 0.5], ["Se", "6c", 0, 0, 0.2398], ["O", "6c", 0, 0, 0.2994], ["O", "18f", 0.0138, 0.2981, 0.2182]]}}, "notes_on_the_results": {"notes": ["The lowest orders that were compared lie within 1 meV per magnetic atom of each other, so in this method the crystal would order only below about 10 K, if at all, unless other pairs of spins couple more strongly.", "Through its 6 O, Eu shares corners with 6 Se. Through its 4 O, Se shares corners with 3 Eu. That count leaves out Cs.", "The formation energy is relative to bcc Cs, distorted bcc Eu (antiferromagnetic in r²SCAN), trigonal Se and O₂ molecules.", "Its Eu has a moment of about 6 μB, which marks it as trivalent, or nearly so. The real trivalent ion has no moment in its ground state, since its orbital moment, which is left out here, cancels its spin. r²SCAN also puts its one empty majority-spin 4f level at or just above the Fermi level, which closes any real gap or makes it far too narrow.", "The magnetic order is undecided, since the lowest states are too close to rank with confidence.", "The band gap is indirect, from Γ to the zone-boundary point k = (0, 0, 1.5). Both edges of the gap belong to the majority spin. The least direct gap within one spin lies at Γ. Here k is in the reciprocal axes of the conventional cell."]}, "run_times": {"relaxation_and_ground_state": ["The learned potential PET-OMat, first guess at the structure, which DFT may not use (12 atoms): 11 s on 4 vCPUs (AMD EPYC).", "r²SCAN single point, 5 runs (12 atoms, spin-polarised): from 17 s (49 k-points) to 31 s (108 k-points, light settings) on 4 vCPUs (Intel Xeon), summing to 2.1 min.", "r²SCAN single point, 6 runs (spin-polarised): from 7 s (24 atoms, 49 k-points, light settings) to 21 s (24 atoms, 64 k-points, light settings) on 16 vCPUs, summing to 74 s.", "r²SCAN relaxation (12 atoms, 81 k-points, spin-polarised, 7 steps): 15 s on 16 vCPUs (Intel Xeon).", "r²SCAN single point with band energies, 2 runs (12 atoms, 196 k-points, spin-polarised): 13 s (bands at 98 k-points) and 14 s (bands at 28 k-points) on 16 vCPUs.", "Together these used 40 vCPU-minutes."]}}